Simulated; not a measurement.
{"formula": "NaAg(NO2)2", "space_group": "Fdd2", "property": "lattice thermal conductivity", "of": {"temperature_K": 600}, "method": {"name": "the phonons' Boltzmann equation with three-phonon, four-phonon and isotope scattering, and wave-like tunnelling between branches, on forces from r²SCAN", "program": "The DFT code, phono3py 4.13 and FourPhonon 1.3, with our own scripts for the force constants", "known_error": "In our tests near 300 K, some in PBEsol, crystals that were too anharmonic for this method or had imaginary modes came out at 0.3 to 4 times the measured value."}, "notes": ["Wavevectors q are in the reciprocal axes of the conventional cell.", "The remaining notes are on the crystal's structure and ground state.", "r²SCAN puts Cu's and Ag's filled d levels too high, so such a compound's gap is typically 0.8 to 1.5 eV too narrow, and can close."], "caution": "Some of these results are doubtful; see the notes after them.", "values": {"conductivity_W_per_m_K": null}, "structure": {"cell": {"a": 7.506, "b": 11.03, "c": 10.603}, "sites": [["Na", "8a", 0, 0, 0], ["Ag", "8a", 0, 0, 0.4864], ["N", "8a", 0, 0, 0.2782], ["N", "8a", 0, 0, 0.7559], ["O", "16b", 0.0383, 0.4084, 0.1913], ["O", "16b", 0.0303, 0.0939, 0.2156]], "relaxed_in": "r²SCAN", "starting_structure": "a measured one from the Crystallography Open Database"}, "ground_state": {"method": "r²SCAN", "program": "dft", "energy_above_hull_meV_per_atom": 143, "magnetic_order": "none"}, "notes_on_the_results": {"notes": ["The conductivity isn't settled, since at 600 K the calculated widths of its phonons are on average 82.0% of their frequencies, counting none as over 100%, and we trust this perturbation theory only up to 8%. Without four-phonon scattering, whose calculated rates are unsure once they are so high, the mean width would be 22.3%. The fitted force constants give no imaginary phonon.", "The solution itself came to 1.50 W/(m K), as a mean over directions. That and the figures below may be far off, and count as no values. In our tests, crystals that were too anharmonic mostly came out at 0.4 to 0.9 times their measured conductivities, but CuI at 4 times. The force constants were fitted to the forces in 86 randomly displaced supercells, with Born charges found by perturbation theory with r²SCAN.", "By direction, the solution came to 0.29 W/(m K) along a, 2.98 along b and 1.23 along c.", "The heat capacity is 2.64 MJ/(m³ K). In displacements as large as classical thermal motion's, the cubic forces are 26% of the harmonic ones. The strongest bonds set that figure, which says little of a loosely held atom. Over all the modes, most of which carry little heat, the phonons' widths are on average 82.0% of their frequencies, and would be 22.3% without four-phonon scattering. Four-phonon collisions make 78% of the scattering of those that carry the heat.", "Half of the heat is carried by phonons below 34 cm⁻¹, and nine tenths below 218, in a spectrum that reaches 1376 and whose widest gap runs from 351 to 835. Half is carried by free paths of over 0.21 nm, in modes that hold 1.00% of the heat capacity. Half is carried by phonons that are faster than 1.5 km/s, and half by those that live longer than 0.15 ps. These medians follow whichever modes still carry the heat, so more scattering can raise them. Those figures are of the mean over directions. In the worst one, half of the heat is carried by modes that hold 0.30% of the heat capacity, and the carriers' velocities have a median component that way of 1.0 km/s, and their lifetimes a median of 0.19 ps. In the best, those are 0.36%, 1.2 km/s and 0.17 ps.", "By frequency, in steps of 25 cm⁻¹ from zero, the shares of the heat are 32, 32, 10, 3, 2, 2, 3, 3, 6 and 3%, with 4% above 250. By branch, counted from the lowest at each wavevector, the first 6 carry 16, 27, 14, 6, 6 and 3%, and the other 42 together 28%.", "These are the 8 modes with the largest shares of the heat on this mesh of 500 wavevectors, each with its number of equivalent wavevectors, its frequency, speed and lifetime, and their joint share: branch 2 at q = (0, 1/5, 0), ×2, 11 cm⁻¹, 1.7 km/s, 3.0 ps, 4.2%; branch 2 at q = (0, 1/5, 1/5), ×4, 21 cm⁻¹, 2.3 km/s, 0.92 ps, 4.2%; branch 2 at q = (0, 0, 1/5), ×2, 10 cm⁻¹, 1.6 km/s, 3.0 ps, 4.1%; branch 2 at q = (1/5, 1/5, 1/5), ×8, 27 cm⁻¹, 1.9 km/s, 0.43 ps, 3.0%; branch 3 at q = (0, 0, 1/5), ×2, 32 cm⁻¹, 4.9 km/s, 0.24 ps, 2.8%; branch 3 at q = (1/5, 0, 1/5), ×4, 34 cm⁻¹, 4.1 km/s, 0.15 ps, 2.8%; branch 3 at q = (0, 1/5, 0), ×2, 21 cm⁻¹, 3.1 km/s, 0.50 ps, 2.3%; branch 1 at q = (1/5, 1/5, 0), ×4, 9 cm⁻¹, 1.7 km/s, 0.57 ps, 1.9%. The modes nearest Γ also stand for the longer waves that the mesh misses, so their shares, and those of the lowest frequencies, depend on the mesh. The four-phonon rates are sampled at random, so the lifetime and share of a mode that is scattered mostly that way can be far off.", "It would be 10% higher without four-phonon scattering, the same with one isotope of each element, and the same by relaxation times. Tunnelling between modes gives 98% of it, or 1.5 W/(m K), which is left out of the shares of the heat above. In grains of 100 nm, whose walls scatter every phonon, it is 1.50 W/(m K), or 100% as much. That includes 1.5 W/(m K) of tunnelling, which was calculated again with the walls' scattering added to the modes' widths. Of the heat in those grains, tunnelling aside, half is carried below 34 cm⁻¹ and nine tenths below 218, and the lowest three branches carry 56%. With tunnelling, the conductivity within such a grain is 0.29 W/(m K) along a, 2.98 along b and 1.23 along c. Tunnelling isn't calculated again for the mean values without four-phonon scattering and with one isotope of each element, but is held at 1.5 W/(m K).", "By the fitted force constants, the lowest optical mode at Γ is 35 cm⁻¹, moving the atoms mostly along a, with 97% of its kinetic energy on Ag; and the lowest mode of the waves that double the cell, at the zone-boundary point q = (0, 0, 1), is 28 cm⁻¹, moving the atoms mostly along a, with 90% of its kinetic energy on Ag. Under 40 cm⁻¹ the fit can be off by tens of cm⁻¹, and can hide a weak instability. A mode can be low because its atoms are heavy, so these shares needn't show which atom is held most loosely.", "At 600 K its phonons are strongly damped. Heat then also shifts their frequencies, which is left out, and can change the value by a third or more. The widths and the four-phonon share may be too high, and the conductivity too low, since the crystal has stiff bonds, with phonons up to 1376 cm⁻¹, and where such bonds swing, as in a molecular ion, this method can overstate four-phonon scattering.", "A separate calculation of its harmonic spectrum, by frozen waves, found no imaginary mode at its own wavevectors."]}, "run_times": {"this_property": ["Drawing of randomly displaced supercells: 2 s on 4 vCPUs (AMD EPYC).", "r²SCAN single point, 54 runs: from 6 s to 17 s (both of those: 80 atoms, 4 k-points) on 16 vCPUs, summing to 8.2 min.", "r²SCAN single point, 36 runs: from 13 s (64 atoms, 2 k-points) to 25 s (48 atoms, 2×2×2 k-mesh) on 4 vCPUs (AMD EPYC), summing to 11 min.", "r²SCAN DFPT permittivity and Born charges with their ground state (16 atoms, 72 k-points, further k-points of its own for the field's response): 13 s on 16 vCPUs (AMD EPYC).", "phono3py and FourPhonon, phonon Boltzmann transport with three-phonon scattering and randomly sampled four-phonon processes, after a fit of force constants to given forces (16 atoms, 500 three-phonon q-points): 6.2 min on 16 vCPUs (AMD EPYC).", "Together these used 4.7 vCPU-hours."]}}